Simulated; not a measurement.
{"material": "La₂Sn₅ on Ge(110)", "family": "metallic compounds on silicon and germanium", "design": {"semiconductor": "Ge", "face": "(110)", "contact": "La2Sn5"}, "name": "La₂Sn₅ on Ge(110)", "semiconductor": "Ge", "semiconductor_face": "(110)", "contact": "La2Sn5", "contact_structure": "relaxed from COD 1563209", "contact_space_group": "Cmmm", "spin": "none, so any magnetic order is left out", "terminating_element": null, "segregated_element": null, "method": "Periodic cells of alternating semiconductor and contact, each with two interfaces and its own orientation of the contact, which takes the strain. The learned potential PET-MAD chose each cell's endings and arrangement. Our DFT code then relaxed all but the semiconductor's middle in r²SCAN (PAW, 480 eV). A barrier joins r²SCAN's Fermi level to the bulk's HSE06 band edges through the electrostatic potential in that middle, with spin–orbit coupling in the valence edge. It and the interface energy are means of the cell's two interfaces. The interface energy is against the bulk semiconductor and the strained contact, whose strain energy is the learned potential's, at the chemical potentials given, which are in the middle of any range that is left free, and against the pure element for any added atoms. That with no reservoir has each cell at the potentials that favour it least, of those that the two crystals allow. A relaxation has settled once its forces are under 0.12 eV/Å and the next step promises under 0.03 eV, or once they are under 0.35 eV/Å and two steps have gained under 0.03 eV.", "check_against_measurements": {"summary": "This method failed its comparison with measurements on such contacts. Against published barriers of 12 compound contacts on Si and Ge, half of them sputtered nitrides and most with one reading, it was 0.30 eV off (root mean square). The difference between two contacts was 0.36 eV off, which is worse than the 0.26 eV of predicting none, and had the right sign in only 7 of 18 pairs that differ by 0.2 eV or more. Three of the nitrides, including the worst miss, had an amorphous layer at the interface, which the calculation lacks, but it fails without them too. SiGe and interface energies are unchecked. So these values are this method's, and aren't known to be a real contact's.", "properties": {}}, "known_limit": "In the comparison with measurements, six of the seven contacts on Ge whose electron barriers were calculated under 0.35 eV measure 0.49 to 0.60 eV. So a low calculated electron barrier on Ge, or a high one for holes, is probably not a real contact's.", "notes": ["with one cell, the barrier is that of the arrangement found, and another search could give a different one", "every interface is clean and at 0 K; the search lets the outer 3 to 4 Å of each crystal mix, which for a reactive metal can take up most or all of the contact, as that may be only 11 Å thick", "the search is short and can miss the lowest arrangement, and the barriers have no image lowering or band bending", "the k-mesh is shifted to leave out the zone's centre, so states at a band's very edge aren't sampled; a negative barrier means that the Fermi level lies in the band, and its size is rough", "VASP supplied the band edges' small steps from the k-mesh to the true extrema, and the spin–orbit shift"], "caution": "Some of these results are doubtful; see the notes after them.", "electron_barrier_eV": 0.66, "hole_barrier_eV": -0.01, "hse06_band_gap_eV": 0.65, "interface_energy_J_per_m2": 0.17, "interface_energy_with_no_reservoir_J_per_m2": 0.9, "values_are": "means over the cells", "cells_without_a_result": 0, "barrier_standard_error_eV": 0.14, "barrier_standard_error_is": "from the 0.14 eV by which such a contact's cells usually scatter", "chemical_potentials_against_the_elements_eV": {"Ge": 0.0, "La": -1.29, "Sn": -0.51}, "cells": [{"contact_face": "(010)", "contact_strains_percent": [6.2, -1.9], "area_angstrom2": 113.9, "formula": "Ge142La32Sn60", "electron_barrier_eV": 0.66, "hole_barrier_eV": -0.01, "interface_energy_J_per_m2": 0.17, "rough_electron_barriers_at_the_semiconductors_upper_and_lower_faces_from_the_field_in_its_middle_eV": [0.6, 0.72], "k_mesh": [4, 2, 1], "largest_force_eV_per_angstrom": 0.077, "relaxation_settled": true, "thickest_mixed_layer_angstrom": 1.0, "contact_atoms": 92, "contact_atoms_over_3.6_angstrom_from_the_semiconductors": 74, "structure_from_the_learned_potential": {"lattice_angstrom": [[4.013, 5.676, 0.0], [-12.04, 11.351, 0.0], [-2.669, 1.679, 52.562]], "species": ["Sn", "Sn", "Sn", "Sn", "Sn", "Sn", "Sn", "Sn", "Sn", "Sn", "La", "La", "La", "La", "La", "Ge", "Ge", "La", "Ge", "Ge", "Ge", "Ge", "Ge", "Ge", "Ge", "Ge", "Ge", "Ge", "Ge", "Ge", "Ge", "Ge", "Ge", "Ge", "Ge", "Ge", "Ge", "Ge", "Ge", "Ge", "Ge", "Ge", "Ge", "Ge", "Ge", "Ge", "Ge", "Ge", "Ge", "Ge", "Ge", "Ge", "Ge", "Ge", "Ge", "Ge", "Ge", "Ge", "Ge", "Ge", "Ge", "Ge", "Ge", "Ge", "Ge", "Ge", "Ge", "Ge", "Ge", "Ge", "Ge", "Ge", "Ge", "Ge", "Ge", "Ge", "Ge", "Ge", "Ge", "Ge", "Ge", "Ge", "Ge", "Ge", "Ge", "Ge", "Ge", "Ge", "Ge", "Ge", "Ge", "Ge", "Ge", "Ge", "Ge", "Ge", "Ge", "Ge", "Ge", "Ge", "Ge", "Ge", "Ge", "Ge", "Ge", "Ge", "Ge", "Ge", "Ge", "Ge", "Ge", "Ge", "Ge", "Ge", "Ge", "Ge", "Ge", "Ge", "Ge", "Ge", "Ge", "Ge", "Ge", "Ge", "Ge", "Ge", "Ge", "Ge", "Ge", "Ge", "Ge", "Ge", "Ge", "Ge", "Ge", "Ge", "Ge", "Ge", "Ge", "Ge", "Ge", "Ge", "Ge", "Ge", "Ge", "Ge", "Ge", "Ge", "Ge", "Ge", "Ge", "Ge", "La", "Ge", "Ge", "Ge", "Ge", "Ge", "Ge", "La", "La", "La", "La", "La", "Sn", "Sn", "Sn", "Sn", "Sn", "Sn", "Sn", "Sn", "Sn", "Sn", "La", "La", "La", "La", "La", "Sn", "Sn", "Sn", "Sn", "Sn", "Sn", "Sn", "Sn", "Sn", "Sn", "Sn", "Sn", "Sn", "Sn", "Sn", "La", "La", "La", "La", "La", "Sn", "Sn", "Sn", "Sn", "Sn", "Sn", "Sn", "Sn", "Sn", "Sn", "La", "La", "La", "La", "La", "Sn", "Sn", "Sn", "Sn", "Sn", "Sn", "Sn", "Sn", "Sn", "Sn", "Sn", "Sn", "Sn", "Sn", "Sn", "La", "La", "La", "La", "La"], "cartesian_positions_angstrom": [[-11.208, 11.939, -17.685], [0.036, 5.103, -17.633], [-0.773, 9.682, -17.622], [-5.646, 8.534, -17.531], [-6.379, 13.077, -17.436], [-0.41, 7.453, -15.714], [0.433, 2.706, -15.649], [-5.223, 6.195, -15.714], [-5.975, 10.807, -15.565], [-6.767, 15.573, -15.534], [-3.365, 8.924, -14.886], [-2.17, 4.586, -14.749], [-8.054, 8.078, -14.64], [2.056, 5.544, -14.461], [-8.432, 12.716, -14.398], [-11.296, 12.037, -13.498], [-0.14, 8.594, -13.212], [-5.369, 5.72, -12.527], [-1.627, 2.287, -12.422], [-0.114, 4.359, -12.323], [-8.179, 10.169, -12.311], [-6.056, 14.064, -12.29], [-2.362, 7.933, -12.221], [-6.102, 8.687, -12.186], [1.823, 2.793, -12.154], [-4.05, 10.086, -12.16], [-7.971, 15.63, -12.082], [-6.025, 12.802, -10.148], [-8.063, 11.371, -10.143], [2.003, 7.045, -10.13], [-0.022, 5.6, -10.141], [-3.954, 11.424, -10.065], [-10.074, 12.818, -10.042], [-8.028, 16.972, -9.994], [-2.035, 7.004, -9.982], [-5.945, 7.243, -9.984], [-3.973, 5.523, -9.999], [-2.004, 2.799, -8.078], [-6.017, 14.155, -8.067], [-8.066, 9.98, -8.079], [-0.008, 4.259, -8.06], [-3.983, 9.968, -8.054], [-2.001, 8.502, -8.031], [1.997, 2.841, -8.014], [-8.018, 15.578, -7.994], [-6.03, 8.602, -7.982], [-4.009, 4.22, -7.971], [-6.02, 12.77, -6.02], [-2.007, 7.095, -6.02], [-6.02, 7.095, -6.02], [-10.033, 12.77, -6.02], [2.007, 7.095, -6.02], [-8.027, 11.351, -6.02], [-4.013, 5.676, -6.02], [-4.013, 11.351, -6.02], [0.0, 0.0, -6.02], [0.0, 5.676, -6.02], [-8.027, 9.932, -4.013], [-4.013, 4.257, -4.013], [-4.013, 9.932, -4.013], [-8.027, 15.608, -4.013], [0.0, 4.257, -4.013], [-6.02, 14.189, -4.013], [-2.007, 8.514, -4.013], [-6.02, 8.514, -4.013], [-10.033, 14.189, -4.013], [-2.007, 2.838, -4.013], [-6.02, 12.77, -2.007], [-2.007, 7.095, -2.007], [-6.02, 7.095, -2.007], [-10.033, 12.77, -2.007], [2.007, 7.095, -2.007], [-8.027, 11.351, -2.007], [-4.013, 5.676, -2.007], [-4.013, 11.351, -2.007], [-12.04, 11.351, -2.007], [0.0, 5.676, -2.007], [-8.027, 9.932, 0.0], [-4.013, 4.257, 0.0], [-4.013, 9.932, 0.0], [-8.027, 15.608, 0.0], [0.0, 4.257, 0.0], [-6.02, 14.189, 0.0], [-2.007, 8.514, 0.0], [-6.02, 8.514, 0.0], [-10.033, 14.189, 0.0], [-2.007, 2.838, 0.0], [-6.02, 12.77, 2.007], [-2.007, 7.095, 2.007], [-6.02, 7.095, 2.007], [-10.033, 12.77, 2.007], [2.007, 7.095, 2.007], [-8.027, 11.351, 2.007], [-4.013, 5.676, 2.007], [-4.013, 11.351, 2.007], [0.0, 0.0, 2.007], [0.0, 5.676, 2.007], [-8.027, 9.932, 4.013], [-4.013, 4.257, 4.013], [-4.013, 9.932, 4.013], [-8.027, 15.608, 4.013], [0.0, 4.257, 4.013], [-6.02, 14.189, 4.013], [-2.007, 8.514, 4.013], [-6.02, 8.514, 4.013], [-10.033, 14.189, 4.013], [-2.007, 2.838, 4.013], [-6.02, 12.77, 6.02], [-2.007, 7.095, 6.02], [-6.02, 7.095, 6.02], [-10.033, 12.77, 6.02], [2.007, 7.095, 6.02], [-8.027, 11.351, 6.02], [-4.013, 5.676, 6.02], [-4.013, 11.351, 6.02], [0.0, 0.0, 6.02], [0.0, 5.676, 6.02], [-3.994, 4.232, 7.995], [-6.014, 8.536, 8.0], [-2.004, 8.52, 8.012], [-10.028, 14.19, 8.016], [-8.039, 9.923, 8.036], [-8.039, 15.63, 8.049], [0.005, 4.261, 8.053], [-1.998, 2.818, 8.054], [-4.012, 9.961, 8.061], [-6.043, 14.175, 8.07], [-5.969, 7.083, 9.951], [-3.991, 5.643, 9.977], [-1.992, 7.077, 9.989], [-10.05, 12.768, 10.013], [3.966, 5.722, 10.054], [-8.041, 11.32, 10.068], [0.005, 5.659, 10.091], [-4.003, 11.393, 10.09], [-6.051, 12.776, 10.127], [1.96, 7.165, 10.143], [-1.954, 8.497, 11.97], [-10.04, 14.177, 12.011], [-5.735, 8.314, 12.037], [-4.085, 4.402, 12.095], [-8.06, 15.699, 12.086], [-7.953, 9.88, 12.088], [-3.916, 9.958, 12.104], [-0.033, 4.255, 12.147], [-6.107, 14.156, 12.206], [-2.09, 2.878, 12.237], [-4.638, 6.278, 13.725], [-2.188, 7.034, 13.982], [-10.074, 12.638, 13.965], [3.768, 5.604, 14.256], [-0.085, 5.477, 14.298], [-7.652, 7.892, 14.335], [-8.163, 11.078, 14.344], [1.846, 7.214, 14.359], [-6.736, 13.185, 14.543], [-4.043, 10.462, 14.547], [-2.033, 9.22, 15.215], [-8.891, 14.457, 15.339], [0.195, 2.722, 16.374], [-10.511, 9.885, 16.708], [-0.258, 7.252, 16.753], [-5.126, 6.009, 16.8], [-5.95, 10.95, 16.795], [-2.342, 4.492, 17.6], [-7.821, 7.971, 17.614], [2.529, 5.613, 17.637], [-8.715, 12.693, 17.635], [-3.222, 8.949, 17.692], [-3.438, 11.34, 19.47], [-1.879, 2.272, 19.496], [-2.658, 6.724, 19.556], [-8.258, 10.216, 19.567], [-9.029, 14.833, 19.662], [-0.674, 9.604, 20.292], [-5.45, 8.498, 20.242], [-6.259, 13.066, 20.213], [-11.08, 11.987, 20.182], [0.143, 5.061, 20.214], [-3.075, 9.071, 22.528], [-7.872, 7.966, 22.474], [-8.675, 12.487, 22.478], [2.556, 5.699, 22.488], [-2.256, 4.53, 22.515], [-0.272, 7.337, 22.567], [-5.092, 6.232, 22.575], [-5.876, 10.783, 22.553], [-6.682, 15.348, 22.502], [0.543, 2.835, 22.554], [-2.664, 6.798, 24.816], [-3.464, 11.344, 24.82], [-8.264, 10.232, 24.795], [-9.077, 14.764, 24.77], [-1.857, 2.261, 24.817], [-0.65, 9.633, 24.955], [-5.47, 8.507, 24.957], [-6.257, 13.078, 24.92], [-11.078, 11.919, 24.93], [0.154, 5.099, 24.958], [-3.053, 9.085, 27.308], [-7.882, 7.955, 27.302], [-8.675, 12.503, 27.288], [2.563, 5.68, 27.313], [-2.257, 4.535, 27.315], [-5.092, 6.222, 27.315], [-5.891, 10.793, 27.294], [-6.696, 15.33, 27.301], [0.53, 2.826, 27.308], [-0.265, 7.365, 27.324], [-0.636, 9.638, 29.697], [-5.462, 8.516, 29.66], [-6.265, 13.064, 29.66], [-11.073, 11.936, 29.681], [0.153, 5.094, 29.692], [-3.459, 11.35, 29.776], [-8.276, 10.226, 29.779], [-9.07, 14.765, 29.791], [-1.852, 2.256, 29.816], [-2.657, 6.807, 29.784], [-5.069, 6.231, 32.045], [-5.897, 10.785, 32.024], [-6.698, 15.334, 32.056], [0.54, 2.844, 32.107], [-0.229, 7.352, 32.089], [-3.046, 9.07, 32.095], [-7.884, 7.958, 32.076], [-8.691, 12.503, 32.11], [2.572, 5.661, 32.117], [-2.227, 4.582, 32.145], [-0.641, 9.624, 34.381], [-5.459, 8.514, 34.32], [-6.28, 13.06, 34.346], [-11.086, 11.93, 34.416], [0.209, 5.108, 34.46]]}, "structure_relaxed_in_r2scan": {"lattice_angstrom": [[4.013, 5.676, 0.0], [-12.04, 11.351, 0.0], [-2.65, 1.649, 52.757]], "species": ["Sn", "Sn", "Sn", "Sn", "Sn", "Sn", "Sn", "Sn", "Sn", "Sn", "La", "La", "La", "La", "La", "Ge", "Ge", "La", "Ge", "Ge", "Ge", "Ge", "Ge", "Ge", "Ge", "Ge", "Ge", "Ge", "Ge", "Ge", "Ge", "Ge", "Ge", "Ge", "Ge", "Ge", "Ge", "Ge", "Ge", "Ge", "Ge", "Ge", "Ge", "Ge", "Ge", "Ge", "Ge", "Ge", "Ge", "Ge", "Ge", "Ge", "Ge", "Ge", "Ge", "Ge", "Ge", "Ge", "Ge", "Ge", "Ge", "Ge", "Ge", "Ge", "Ge", "Ge", "Ge", "Ge", "Ge", "Ge", "Ge", "Ge", "Ge", "Ge", "Ge", "Ge", "Ge", "Ge", "Ge", "Ge", "Ge", "Ge", "Ge", "Ge", "Ge", "Ge", "Ge", "Ge", "Ge", "Ge", "Ge", "Ge", "Ge", "Ge", "Ge", "Ge", "Ge", "Ge", "Ge", "Ge", "Ge", "Ge", "Ge", "Ge", "Ge", "Ge", "Ge", "Ge", "Ge", "Ge", "Ge", "Ge", "Ge", "Ge", "Ge", "Ge", "Ge", "Ge", "Ge", "Ge", "Ge", "Ge", "Ge", "Ge", "Ge", "Ge", "Ge", "Ge", "Ge", "Ge", "Ge", "Ge", "Ge", "Ge", "Ge", "Ge", "Ge", "Ge", "Ge", "Ge", "Ge", "Ge", "Ge", "Ge", "Ge", "Ge", "Ge", "Ge", "Ge", "Ge", "Ge", "Ge", "La", "Ge", "Ge", "Ge", "Ge", "Ge", "Ge", "La", "La", "La", "La", "La", "Sn", "Sn", "Sn", "Sn", "Sn", "Sn", "Sn", "Sn", "Sn", "Sn", "La", "La", "La", "La", "La", "Sn", "Sn", "Sn", "Sn", "Sn", "Sn", "Sn", "Sn", "Sn", "Sn", "Sn", "Sn", "Sn", "Sn", "Sn", "La", "La", "La", "La", "La", "Sn", "Sn", "Sn", "Sn", "Sn", "Sn", "Sn", "Sn", "Sn", "Sn", "La", "La", "La", "La", "La", "Sn", "Sn", "Sn", "Sn", "Sn", "Sn", "Sn", "Sn", "Sn", "Sn", "Sn", "Sn", "Sn", "Sn", "Sn", "La", "La", "La", "La", "La"], "cartesian_positions_angstrom": [[-11.233, 11.965, -17.589], [0.052, 5.161, -17.571], [-0.789, 9.743, -17.703], [-5.67, 8.555, -17.559], [-6.422, 13.115, -17.417], [-0.424, 7.529, -15.739], [0.371, 2.75, -15.588], [-5.23, 6.226, -15.719], [-6.008, 10.832, -15.585], [-6.806, 15.512, -15.526], [-3.388, 8.987, -14.916], [-2.166, 4.733, -14.675], [-8.044, 8.058, -14.651], [2.102, 5.608, -14.511], [-8.542, 12.668, -14.434], [-11.33, 12.14, -13.34], [-0.06, 8.527, -13.216], [-5.364, 5.646, -12.53], [-1.573, 2.33, -12.345], [-0.085, 4.44, -12.292], [-8.187, 10.153, -12.314], [-6.071, 14.022, -12.308], [-2.329, 7.826, -12.282], [-6.112, 8.63, -12.177], [1.84, 2.873, -12.028], [-4.063, 10.037, -12.17], [-7.972, 15.596, -12.061], [-6.03, 12.774, -10.152], [-8.05, 11.325, -10.122], [1.997, 7.052, -10.074], [-0.038, 5.63, -10.092], [-3.957, 11.386, -10.07], [-10.051, 12.789, -10.007], [-8.05, 16.963, -9.985], [-2.038, 7.044, -9.973], [-5.95, 7.213, -10.003], [-3.949, 5.531, -10.013], [-2.005, 2.825, -8.049], [-6.01, 14.137, -8.069], [-8.059, 9.953, -8.058], [0.001, 4.26, -8.044], [-3.984, 9.964, -8.042], [-1.995, 8.522, -8.014], [1.999, 2.835, -8.002], [-8.006, 15.566, -7.988], [-6.018, 8.58, -7.996], [-4.012, 4.246, -7.975], [-6.02, 12.77, -6.02], [-2.007, 7.095, -6.02], [-6.02, 7.095, -6.02], [-10.033, 12.77, -6.02], [2.007, 7.095, -6.02], [-8.027, 11.351, -6.02], [-4.013, 5.676, -6.02], [-4.013, 11.351, -6.02], [0.0, 0.0, -6.02], [0.0, 5.676, -6.02], [-8.027, 9.932, -4.013], [-4.013, 4.257, -4.013], [-4.013, 9.932, -4.013], [-8.027, 15.608, -4.013], [0.0, 4.257, -4.013], [-6.02, 14.189, -4.013], [-2.007, 8.514, -4.013], [-6.02, 8.514, -4.013], [-10.033, 14.189, -4.013], [-2.007, 2.838, -4.013], [-6.02, 12.77, -2.007], [-2.007, 7.095, -2.007], [-6.02, 7.095, -2.007], [-10.033, 12.77, -2.007], [2.007, 7.095, -2.007], [-8.027, 11.351, -2.007], [-4.013, 5.676, -2.007], [-4.013, 11.351, -2.007], [-12.04, 11.351, -2.007], [0.0, 5.676, -2.007], [-8.027, 9.932, 0.0], [-4.013, 4.257, 0.0], [-4.013, 9.932, 0.0], [-8.027, 15.608, 0.0], [0.0, 4.257, 0.0], [-6.02, 14.189, 0.0], [-2.007, 8.514, 0.0], [-6.02, 8.514, 0.0], [-10.033, 14.189, 0.0], [-2.007, 2.838, 0.0], [-6.02, 12.77, 2.007], [-2.007, 7.095, 2.007], [-6.02, 7.095, 2.007], [-10.033, 12.77, 2.007], [2.007, 7.095, 2.007], [-8.027, 11.351, 2.007], [-4.013, 5.676, 2.007], [-4.013, 11.351, 2.007], [0.0, 0.0, 2.007], [0.0, 5.676, 2.007], [-8.027, 9.932, 4.013], [-4.013, 4.257, 4.013], [-4.013, 9.932, 4.013], [-8.027, 15.608, 4.013], [0.0, 4.257, 4.013], [-6.02, 14.189, 4.013], [-2.007, 8.514, 4.013], [-6.02, 8.514, 4.013], [-10.033, 14.189, 4.013], [-2.007, 2.838, 4.013], [-6.02, 12.77, 6.02], [-2.007, 7.095, 6.02], [-6.02, 7.095, 6.02], [-10.033, 12.77, 6.02], [2.007, 7.095, 6.02], [-8.027, 11.351, 6.02], [-4.013, 5.676, 6.02], [-4.013, 11.351, 6.02], [0.0, 0.0, 6.02], [0.0, 5.676, 6.02], [-3.989, 4.228, 7.983], [-6.018, 8.537, 7.98], [-1.997, 8.515, 8.005], [-10.02, 14.189, 8.001], [-8.039, 9.918, 8.025], [-8.038, 15.636, 8.04], [0.013, 4.256, 8.04], [-1.992, 2.82, 8.04], [-4.007, 9.942, 8.031], [-6.048, 14.184, 8.055], [-5.984, 7.066, 9.9], [-3.996, 5.644, 9.954], [-1.991, 7.072, 9.976], [-10.04, 12.773, 9.995], [3.973, 5.73, 10.042], [-8.031, 11.312, 10.047], [0.016, 5.665, 10.06], [-4.006, 11.385, 10.03], [-6.042, 12.765, 10.089], [1.962, 7.174, 10.122], [-1.94, 8.506, 11.945], [-10.036, 14.182, 11.989], [-5.727, 8.309, 11.96], [-4.079, 4.424, 12.081], [-8.04, 15.714, 12.076], [-7.946, 9.845, 12.058], [-3.917, 9.934, 12.012], [-0.026, 4.278, 12.114], [-6.106, 14.151, 12.152], [-2.078, 2.904, 12.201], [-4.657, 6.33, 13.652], [-2.187, 7.066, 13.955], [-10.065, 12.555, 13.856], [3.778, 5.615, 14.232], [-0.042, 5.492, 14.278], [-7.62, 7.791, 14.285], [-8.138, 11.017, 14.295], [1.878, 7.263, 14.328], [-6.714, 13.154, 14.476], [-4.223, 10.347, 14.457], [-2.106, 9.284, 15.184], [-8.893, 14.355, 15.244], [0.255, 2.741, 16.364], [-10.559, 9.841, 16.646], [-0.265, 7.31, 16.698], [-5.087, 6.089, 16.752], [-5.95, 10.977, 16.762], [-2.33, 4.52, 17.504], [-7.805, 7.981, 17.573], [2.525, 5.64, 17.554], [-8.73, 12.671, 17.596], [-3.239, 8.995, 17.67], [-3.435, 11.374, 19.485], [-1.843, 2.301, 19.41], [-2.637, 6.765, 19.49], [-8.285, 10.228, 19.486], [-9.06, 14.836, 19.583], [-0.644, 9.643, 20.203], [-5.465, 8.524, 20.188], [-6.276, 13.079, 20.155], [-11.09, 11.969, 20.141], [0.15, 5.088, 20.156], [-3.065, 9.097, 22.512], [-7.882, 7.97, 22.477], [-8.683, 12.49, 22.488], [2.548, 5.714, 22.488], [-2.242, 4.559, 22.493], [-0.268, 7.371, 22.528], [-5.085, 6.254, 22.545], [-5.897, 10.79, 22.538], [-6.71, 15.331, 22.497], [0.538, 2.844, 22.53], [-2.663, 6.813, 24.82], [-3.456, 11.352, 24.846], [-8.277, 10.24, 24.815], [-9.084, 14.757, 24.776], [-1.855, 2.277, 24.815], [-0.643, 9.648, 24.935], [-5.47, 8.518, 24.946], [-6.263, 13.074, 24.929], [-11.097, 11.914, 24.921], [0.157, 5.116, 24.941], [-3.05, 9.081, 27.356], [-7.88, 7.968, 27.356], [-8.686, 12.503, 27.333], [2.561, 5.688, 27.362], [-2.26, 4.546, 27.356], [-5.077, 6.228, 27.354], [-5.853, 10.795, 27.349], [-6.666, 15.339, 27.353], [0.547, 2.837, 27.349], [-0.252, 7.381, 27.36], [-0.638, 9.653, 29.792], [-5.471, 8.507, 29.762], [-6.284, 13.055, 29.766], [-11.076, 11.928, 29.77], [0.149, 5.106, 29.776], [-3.472, 11.349, 29.863], [-8.282, 10.214, 29.861], [-9.082, 14.766, 29.89], [-1.848, 2.265, 29.898], [-2.646, 6.816, 29.904], [-5.044, 6.259, 32.181], [-5.884, 10.779, 32.152], [-6.7, 15.325, 32.178], [0.545, 2.847, 32.207], [-0.214, 7.374, 32.216], [-3.041, 9.074, 32.208], [-7.886, 7.952, 32.192], [-8.702, 12.471, 32.217], [2.561, 5.658, 32.216], [-2.222, 4.589, 32.242], [-0.626, 9.654, 34.554], [-5.452, 8.527, 34.504], [-6.296, 13.049, 34.512], [-11.102, 11.93, 34.572], [0.194, 5.099, 34.617]]}}], "notes_on_the_results": {"notes": ["at hole barriers under 0.02 eV the Fermi level is inside r²SCAN's own valence band, whose holes may hold the barrier up", "the search could add or remove atoms at the chemical potentials given, as if from a reservoir, and the interface energy includes what that gained; had the two crystals been their only source, with pure elements left over, the same cells would give 0.90 J/m², or less if those elements reacted in turn"]}, "run_times": ["structure search with the learned potential PET-MAD (234 atoms): 1,379 s on 16 vCPUs (AMD EPYC).", "r²SCAN relaxation in our DFT code (234 atoms): 357 s on 60 vCPUs (AMD EPYC).", "r²SCAN single point in our DFT code (234 atoms): 1,118 s on 60 vCPUs (AMD EPYC)."]}